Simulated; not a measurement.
{"formula": "AcCmN2", "space_group": "R-3m", "property": "relaxed structure and formation energy", "method": {"name": "r²SCAN", "program": "dft", "known_error": "On compounds of Pa to Cm in our tests, with or without rVV10, it missed over 50 measured formation enthalpies by 0.07 to 0.08 eV per atom and 147 volumes by 2.2% on average."}, "notes": ["DFT took every step of the relaxation. No distortion of lower symmetry was looked for, except any that an order of spins or orbitals brings, so the crystal may be unstable against one.", "The values with spin–orbit coupling rest on a further run, with no atom moved and the spins started along c. All the others leave it out. With Pa to Cm we haven't tested the coupling's effect on the formation energy against measurement, and it can differ much between functionals and between programs.", "The hull is built from a list of measured and predicted phases of these elements, in the same method. Most of those were relaxed by a learned potential and then loosely by DFT, which in a few left the potential's cell as it was.", "In our tests the cohesive energies of Th to Cm missed by up to 1 eV per atom.", "The density takes Cm's mass number as 247.", "The states at the Fermi level are averaged over about 0.1 eV.", "The formation energy is relative to fcc Ac, antiferromagnetic distorted double hcp Cm and N₂ molecules.", "Our list of phases has no other structure of this formula, so none was compared.", "Nearly all the compounds of Cm from which the hull is built are copies of like elements' compounds, so a missing competing phase is likelier than usual.", "r²SCAN can choose the wrong magnetic order in a metal."], "caution": "Some of these results are doubtful; see the notes after them.", "structure": {"cell": {"a": 3.727, "c": 18.411}, "sites": [["Ac", "3a", 0, 0, 0], ["Cm", "3b", 0, 0, 0.5], ["N", "6c", 0, 0, 0.2436]], "relaxed_in": "r²SCAN", "before_relaxation": {"source": "a guess, made by putting other elements into another crystal's structure, with its cell estimated from like compounds, by learned potentials and a fit to DFT's volumes", "space_group": "R-3m", "cell": {"a": 3.681, "c": 18.133}, "sites": [["Ac", "3a", 0, 0, 0], ["Cm", "3b", 0, 0, 0.5], ["N", "6c", 0, 0, 0.2458]]}}, "values": {"formation_energy_eV_per_atom": -1.365, "energy_above_hull_meV_per_atom": 67, "cohesive_energy_eV_per_atom": 5.59, "band_gap_eV": 0.0, "states_at_fermi_level_per_eV_per_atom": 0.04, "unenhanced_sommerfeld_coefficient_mJ_per_K2_per_mol_of_atoms": 0.11, "density_g_per_cm3": 11.3, "volume_Å3_per_atom": 18.45, "magnetic_order": "ferromagnetic", "kind_of_order_is_decided_in_this_method": true, "net_moment_μB_per_formula_unit": 7.0, "formation_energy_with_spin_orbit_eV_per_atom": -1.362, "band_gap_with_spin_orbit_eV": 0.0, "states_at_fermi_level_with_spin_orbit_per_eV_per_atom": 0.05, "dimensions_of_bonding": 3, "is_polar": false, "nearest_neighbours_Å": {"Cm–N": 2.58, "Ac–N": 2.71}, "neighbours": {"Ac": "6 N at 2.71 Å and 6 Ac at 3.73 Å [AcN₆ octahedron, angles 87 to 93°]", "Cm": "6 N at 2.58 Å [CmN₆ octahedron]", "N": "3 Cm at 2.58 Å and 3 Ac at 2.71 Å"}, "shortest_distances_of_other_pairs_Å": {"Cm–Cm": 3.73, "Ac–Cm": 3.75}, "lowest_mixture_of_other_formulas": [{"formula": "AcN", "space_group": "P6_3mc", "share_of_atoms": 0.5, "formation_energy_eV_per_atom": -1.291, "structure_is_from": "the Materials Project"}, {"formula": "CmN", "space_group": "Fm-3m", "share_of_atoms": 0.5, "formation_energy_eV_per_atom": -1.573, "structure_is_by_analogy": true}], "energy_above_that_mixture_meV_per_atom": 67}, "notes_on_the_results": {"notes": ["Through its 6 N, Ac shares edges with 6 Ac and 6 Cm, and corners with 6 Cm. Through its 6 N, Cm shares edges with 6 Ac and 6 Cm, and corners with 6 Ac.", "The relaxed crystal is itself among the listed phases, one built by analogy with a form of LaNdN₂.", "Actinium and curium have no stable isotopes, so this crystal is radioactive.", "It has no gap, as the valence and conduction bands overlap, by at least 0.21 eV.", "With spin–orbit coupling it has no gap, as the valence and conduction bands, of both spins together, overlap by at least 0.19 eV. Without it there is none, as they overlap by at least 0.21 eV. The two overlaps come from different k-points, so a change in them needn't all be the coupling's.", "Its bands, in r²SCAN, touch or overlap only slightly, and that functional can close a real gap."]}, "run_times": {"relaxation_and_ground_state": ["r²SCAN single point, 6 runs (spin-polarised): from 8 s (4 atoms, 500 k-points, light settings) to 56 s (8 atoms, 250 k-points, light settings) on 4 vCPUs, summing to 2.3 min.", "r²SCAN single point, 5 runs (spin-polarised): from 13 s (8 atoms, 256 k-points, light settings) to 59 s (16 atoms, 400 k-points, light settings) on 16 vCPUs (Intel Xeon), summing to 2.6 min.", "r²SCAN relaxation (4 atoms, 500 k-points, spin-polarised, 9 steps): 2.2 min on 4 vCPUs (Intel Xeon).", "r²SCAN relaxation, 2 runs (4 atoms, spin-polarised, 6 steps): 46 s (3,136 k-points) and 76 s (2,916 k-points) on 16 vCPUs.", "r²SCAN single point with band energies, 5 runs (4 atoms, 3,136 k-points, spin-polarised): from 13 s (bands at 11 k-points) to 42 s (bands at 1,031 k-points) on 16 vCPUs, summing to 2.1 min.", "r²SCAN single point with density of states (4 atoms, 2,048 k-points, spin-polarised): 21 s on 16 vCPUs (Intel Xeon).", "r²SCAN+SOC single point with density of states (4 atoms, 2,048 k-points): 46 s on 16 vCPUs (AMD EPYC).", "r²SCAN+SOC single point with band energies (4 atoms, 2,048 k-points, bands at 16 k-points): 44 s on 16 vCPUs (AMD EPYC).", "Together these used 2.6 vCPU-hours."]}}